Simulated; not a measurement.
{"formula": "CdZnTeSe", "space_group": "Cc", "property": "phonon spectrum", "method": {"name": "harmonic phonons by finite displacements in r²SCAN+rVV10", "program": "The DFT code for the forces and phonopy 4.13 for the dynamical matrices, with our own scripts for the force constants, their interpolation and the sums", "known_error": "In our tests of r²SCAN on insulators without moments, the highest optical frequency at Γ, without any longitudinal shift, was typically 1.3% from the measured one (91 crystals) and the entropy at 298 K 1.2% (62), with nine in ten within about 6 and 4%, but one soft polar mode was 30% too low. Those tests had phonopy's usual interpolation, and not this one, which hasn't been tested against measurement. It's least sure for the softest sound waves, which it can make too stiff or too soft, and so for the displacements, above all in layers, chains or molecules."}, "notes": ["The force constants are from frozen waves at 6 distinct wavevectors, on a superlattice that is at least 12 Å across.", "The LO–TO splitting is from Born charges and ε∞ found by perturbation theory with r²SCAN.", "The optical frequencies at Γ are without the shift of the longitudinal modes.", "The sums over the modes are given whether or not the crystal survives to each temperature, and leave out anharmonicity and thermal expansion.", "An instability between the calculated wavevectors could be missed, as could a weak one to a uniform strain.", "The Debye temperature is that of a Debye spectrum with the same mean frequency, and can lie far from the usual one, which rests on the sound waves.", "Wavevectors q are in the reciprocal axes of the conventional cell. After ≡ comes the shortest equivalent one.", "The values leave out spin–orbit coupling.", "The remaining notes are on the crystal's structure and ground state.", "The gap in r²SCAN+rVV10 is typically 20 to 30% too narrow, by our tests.", "With spin–orbit coupling a gap in r²SCAN+rVV10 is usually too narrow, so it needn't be nearer the real one than the gap without."], "values": {"has_imaginary_modes": false, "highest_frequency_cm-1": 229, "optical_frequencies_at_gamma_cm-1": [44, 45, 58, 59, 71, 71, 140, 140, 144, 149, 152, 157, 161, 173, 174, 175, 183, 185, 196, 204, 211], "highest_longitudinal_frequency_at_gamma_cm-1": 229, "frequencies_at_zone_boundary_cm-1": {"q = (1, 0, 0) ≡ (0, 1, 0)": [34, 35, 37, 37, 44, 46, 64, 68, 111, 117, 135, 136, 148, 155, 158, 172, 175, 177, 179, 182, 188, 199, 208, 212], "q = (1, 0, 1/2)": [35, 35, 37, 37, 45, 45, 66, 66, 114, 114, 136, 136, 149, 149, 165, 165, 177, 177, 180, 180, 193, 193, 211, 211], "q = (0, 0, 1/2)": [37, 37, 43, 43, 48, 48, 55, 55, 95, 95, 149, 149, 150, 150, 165, 165, 176, 176, 184, 184, 192, 192, 216, 216], "q = (1/2, 1/2, 0)": [39, 43, 47, 50, 54, 58, 69, 70, 93, 104, 129, 132, 145, 153, 159, 168, 174, 181, 183, 183, 195, 202, 210, 211], "q = (1/2, 1/2, 1/2)": [40, 41, 47, 53, 54, 59, 67, 69, 99, 103, 128, 133, 145, 146, 165, 168, 174, 179, 180, 182, 196, 203, 210, 214]}, "dispersion_cm-1": {"(ζ, 0, 0)": {"ζ = 0": [0, 0, 0, 44, 45, 58, 59, 71, 71, 140, 141, 144, 149, 152, 157, 161, 173, 174, 181, 184, 196, 204, 210, 212], "ζ = 1/4*": [18, 19, 44, 46, 50, 55, 57, 69, 69, 135, 135, 141, 149, 155, 159, 162, 172, 179, 180, 184, 198, 204, 207, 211], "ζ = 1/2*": [30, 31, 42, 47, 52, 58, 65, 66, 87, 127, 127, 132, 149, 154, 161, 168, 176, 176, 181, 183, 199, 201, 204, 211], "ζ = 3/4*": [35, 35, 40, 45, 48, 51, 60, 65, 111, 121, 126, 133, 148, 153, 160, 171, 176, 177, 181, 182, 192, 199, 206, 212], "ζ = 1": [34, 35, 37, 37, 44, 46, 64, 68, 111, 117, 135, 136, 148, 155, 158, 172, 175, 177, 179, 182, 188, 199, 208, 212]}, "(0, ζ, 0)": {"ζ = 0": [0, 0, 0, 44, 45, 58, 59, 71, 71, 140, 143, 144, 149, 151, 157, 161, 174, 175, 183, 184, 185, 200, 211, 219], "ζ = 1/4*": [15, 21, 34, 45, 49, 57, 59, 69, 71, 134, 137, 146, 148, 153, 159, 162, 173, 177, 182, 184, 188, 200, 211, 218], "ζ = 1/2*": [27, 39, 43, 46, 54, 59, 63, 69, 70, 129, 132, 142, 147, 154, 157, 168, 173, 179, 180, 182, 189, 200, 211, 214], "ζ = 3/4*": [35, 38, 40, 46, 47, 50, 60, 69, 93, 128, 133, 135, 147, 155, 157, 172, 174, 178, 179, 181, 189, 200, 209, 212], "ζ = 1": [34, 35, 37, 37, 44, 46, 64, 68, 111, 117, 135, 136, 148, 155, 158, 172, 175, 177, 179, 182, 188, 199, 208, 212]}, "(0, 0, ζ)": {"ζ = 0": [0, 0, 0, 45, 45, 58, 59, 71, 71, 140, 140, 144, 151, 155, 157, 161, 173, 174, 181, 185, 190, 196, 204, 226], "ζ = 1/8*": [13, 13, 24, 45, 45, 57, 58, 69, 69, 140, 141, 144, 150, 152, 155, 165, 172, 177, 181, 186, 190, 196, 205, 225], "ζ = 1/4*": [25, 25, 43, 44, 46, 53, 56, 63, 65, 131, 144, 145, 149, 153, 157, 167, 173, 180, 180, 186, 189, 195, 208, 223], "ζ = 3/8*": [34, 34, 43, 43, 49, 50, 57, 58, 75, 114, 147, 148, 150, 152, 161, 167, 174, 178, 182, 185, 190, 194, 212, 220], "ζ = 1/2": [37, 37, 43, 43, 48, 48, 55, 55, 95, 95, 149, 149, 150, 150, 165, 165, 176, 176, 184, 184, 192, 192, 216, 216]}}, "density_of_states": {"bin_width_cm-1": 20, "percent_of_modes": [0, 7, 19, 8, 2, 3, 9, 11, 17, 13, 10, 0]}, "mean_frequency_cm-1": 126, "mean_frequency_by_element_cm-1": {"Cd": 98, "Zn": 140, "Te": 114, "Se": 152}, "debye_temperature_of_the_mean_frequency_K": 242, "widest_gap_cm-1": 0, "zero_point_energy_meV_per_atom": 23.5, "vibrational_free_energy_meV_per_atom": {"50 K": 22, "100 K": 15, "200 K": -11, "298 K": -49, "600 K": -210, "1000 K": -482}, "vibrational_entropy_J_per_K_mol_atoms": {"50 K": 7.5, "100 K": 17.8, "200 K": 32.4, "298 K": 41.8, "600 K": 58.9, "1000 K": 71.6}, "isochoric_heat_capacity_J_per_K_mol_atoms": {"50 K": 10.7, "100 K": 18.6, "200 K": 23.0, "298 K": 24.0, "600 K": 24.7, "1000 K": 24.9}, "isochoric_specific_heat_at_298_K_J_per_g_K": 0.25, "mean_on_site_force_constant_N_per_m": {"Cd": 84, "Zn": 90, "Te": 120, "Se": 124}, "rms_displacement_along_one_axis_at_298_K_Å": {"Cd": 0.138, "Zn": 0.128, "Te": 0.115, "Se": 0.113}, "rms_displacement_along_one_axis_at_0_K_Å": {"Cd": 0.047, "Zn": 0.05, "Te": 0.041, "Se": 0.044}, "rms_displacement_by_axis_at_298_K_Å": {"Cd": {"a": 0.136, "b": 0.137, "c": 0.142}, "Zn": {"a": 0.129, "b": 0.129, "c": 0.125}, "Te": {"a": 0.114, "b": 0.115, "c": 0.12}, "Se": {"a": 0.114, "b": 0.114, "c": 0.109}}}, "structure": {"cell": {"a": 8.637, "b": 8.634, "c": 7.363, "beta": 125.16}, "sites": [["Cd", "4a", 0, 0.1352, 0], ["Zn", "4a", 0.023, 0.3875, 0.4997], ["Te", "4a", 0.1517, 0.1377, 0.7501], ["Se", "4a", 0.1255, 0.3885, 0.2497]], "relaxed_in": "r²SCAN+rVV10", "starting_structure": "a calculated one from the Open Quantum Materials Database"}, "ground_state": {"method": "r²SCAN+rVV10", "program": "dft", "energy_above_hull_meV_per_atom": 35, "magnetic_order": "none"}, "notes_on_the_results": {"notes": ["For the interpolation, each force constant, apart from the dipoles' part, which is summed by Ewald's method, is shared among its pair's periodic images, with weights that fall as the seventh power of their distance, and the shares are then adjusted to meet Born and Huang's conditions of rotational invariance and zero stress. That leaves the modes at the superlattice's own wavevectors as they were calculated.", "The zone's boundary is listed only where a wave doubles the cell. The softest mode there has 49% of its kinetic energy on Cd and 40% on Te, and moves the atoms mostly along c. Cd moves furthest.", "The spectrum has no gap wider than 6 cm⁻¹.", "The dispersion's lines are in the reciprocal axes of the conventional cell, and run from Γ up to the wave that doubles the primitive cell. A point with * is interpolated, which is least sure for the lowest branches, and can make a real mode imaginary, or an imaginary one real. At ζ = 0 the longitudinal modes have their shift for that direction."]}, "run_times": {"this_property": ["r²SCAN+rVV10 single point (8 atoms, 128 k-points): 22 s on 4 vCPUs (AMD EPYC).", "r²SCAN+rVV10 single point, 110 runs: from 10 s (8 atoms, 128 k-points) to 53 s (16 atoms, 64 k-points) on 16 vCPUs (AMD EPYC), summing to 57 min.", "r²SCAN DFPT permittivity and Born charges with their ground state (8 atoms, 5×5×5 k-mesh, 384-point k-mesh for the density and further k-points of its own for the field's response): 1.8 min on 16 vCPUs (AMD EPYC).", "phonopy, phonon spectrum and thermal properties from given force constants (8 atoms): 3 s on 4 vCPUs (AMD EPYC).", "phonopy, phonon spectrum and thermal properties from given force constants (8 atoms): 10 s on 1 vCPU (Intel Xeon).", "phonopy, phonon density of states from given force constants (8 atoms): 3 s on 1 vCPU (Intel Xeon).", "phonopy, phonon dispersion from given force constants (8 atoms): 1 s on 1 vCPU (Intel Xeon).", "Together these used 16 vCPU-hours."]}}